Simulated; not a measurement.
{"series": "Loss of hmds from MH2(hmds) as a radical, in the gas", "what_changes": "the central atom, M", "about": "These values are gathered from the members' own records, and the series may have further members that aren't given here. A pair of members is compared in the methods that have both. The methods disagree on it if two put it in opposite orders, each by more than any stated margin, and it's otherwise too close to tell if one is within that margin. Signs are counted likewise. A percentage is null where the mean size is within the margin. Agreement between methods doesn't show that they're right.", "quantities": [{"quantity": "the reaction's enthalpy at 298 K, in kJ/mol", "methods_and_checks": ["Single points, in Gaussian bases, on PBE0-D3(BJ) structures, with shared vibrational and spin–orbit terms. CCSD(T) is in a triple-zeta basis, with MP2's correction to quadruple zeta. A member may never have been made. The check that follows covers only the members that are marked as within it. On 36 measured main-group bond enthalpies (nearly all to H, halogens or alkyls, and none of them to Ga or In), ωB97M-V is off by a mean of 10 kJ/mol (3.1%), and passes the marks that were set beforehand."], "members": [{"member": "AlH2(hmds)", "ωB97M-V": 475.4, "PBE0-D3(BJ)": 447.4, "r²SCAN-D4": 438.0, "ωB97M(2)": 473.8, "CCSD(T)": 471.7}, {"member": "GaH2(hmds)", "ωB97M-V": 401.5, "PBE0-D3(BJ)": 388.5, "r²SCAN-D4": 377.8, "ωB97M(2)": 413.4, "CCSD(T)": 416.5}, {"member": "InH2(hmds)", "ωB97M-V": 346.0, "PBE0-D3(BJ)": 329.8, "r²SCAN-D4": 317.3, "ωB97M(2)": 354.1, "CCSD(T)": 354.7}, {"member": "PH2(hmds)", "ωB97M-V": 340.0, "PBE0-D3(BJ)": 324.9, "r²SCAN-D4": 302.7, "ωB97M(2)": 342.4, "CCSD(T)": 334.1}, {"member": "AsH2(hmds)", "ωB97M-V": 285.1, "PBE0-D3(BJ)": 279.0, "r²SCAN-D4": 259.6, "ωB97M(2)": 296.3, "CCSD(T)": 290.1}, {"member": "BiH2(hmds)", "ωB97M-V": 238.1, "PBE0-D3(BJ)": 232.6, "r²SCAN-D4": 216.0, "ωB97M(2)": 249.1, "CCSD(T)": 247.7}], "agreement": {"margin": 4.0, "all methods": {"on_each_member's_sign": {"agree": 6, "disagree": 0}, "on_each_pair's_order": {"agree": 15, "disagree": 0}}, "PBE0-D3(BJ) against ωB97M-V": {"on_each_member's_sign": {"agree": 6, "disagree": 0}, "on_each_pair's_order": {"agree": 15, "disagree": 0}, "mean_difference": -14.0, "mean_absolute_difference_as_percent_of_the_mean_size": 4.0, "mean_absolute_difference_in_changes_between_members_as_percent_of_their_mean_size": 9.4}, "r²SCAN-D4 against ωB97M-V": {"on_each_member's_sign": {"agree": 6, "disagree": 0}, "on_each_pair's_order": {"agree": 15, "disagree": 0}, "mean_difference": -29.1, "mean_absolute_difference_as_percent_of_the_mean_size": 8.4, "mean_absolute_difference_in_changes_between_members_as_percent_of_their_mean_size": 7.8}, "ωB97M(2) against ωB97M-V": {"on_each_member's_sign": {"agree": 6, "disagree": 0}, "on_each_pair's_order": {"agree": 15, "disagree": 0}, "mean_difference": 7.17, "mean_absolute_difference_as_percent_of_the_mean_size": 2.2, "mean_absolute_difference_in_changes_between_members_as_percent_of_their_mean_size": 6.3}, "CCSD(T) against ωB97M-V": {"on_each_member's_sign": {"agree": 6, "disagree": 0}, "on_each_pair's_order": {"agree": 15, "disagree": 0}, "mean_difference": 4.78, "mean_absolute_difference_as_percent_of_the_mean_size": 2.3, "mean_absolute_difference_in_changes_between_members_as_percent_of_their_mean_size": 9.6}}}, {"quantity": "the length of the bond that breaks, in Å", "methods_and_checks": ["Relaxed in PBE0-D3(BJ), in the DFT code. On 33 measured gas-phase bond lengths, PBE0-D3(BJ) is off by a mean of 0.009 Å (0.5%), and passes the marks that were set beforehand."], "members": [{"member": "AlH2(hmds)", "PBE0-D3(BJ)": 1.791}, {"member": "GaH2(hmds)", "PBE0-D3(BJ)": 1.839}, {"member": "InH2(hmds)", "PBE0-D3(BJ)": 2.057}, {"member": "PH2(hmds)", "PBE0-D3(BJ)": 1.715}, {"member": "AsH2(hmds)", "PBE0-D3(BJ)": 1.86}, {"member": "BiH2(hmds)", "PBE0-D3(BJ)": 2.15}]}]}